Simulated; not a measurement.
{"formula": "In2BP3O12", "space_group": "P6_3/m", "property": "relaxed structure and ground state", "method": {"name": "PBE", "program": "VASP 6.6.1", "in_general": "The crystal is relaxed with density functional theory in VASP, a plane-wave PAW code, using PBE, a GGA functional, with spin. DFT starts from a learned potential's guess (PET-MAD or PET-OMat) where that lies near the starting structure, and from the starting structure too where the guess goes far. A few collinear magnetic orders are tried wherever a moment survives, and the relaxation keeps the starting symmetry unless such an order lowers it. All this is at 0 K, for perfectly ordered crystals, without zero-point energy, spin–orbit coupling, a Hubbard U or long-range dispersion forces. VASP gives the energies, forces and stresses, and our own optimiser moves the atoms and the cell, with the stress corrected for the finite cutoff."}, "structure": {"cell": {"a": 8.317, "c": 7.899}, "sites": [["In", "4f", "1/3", "2/3", 0.0435], ["B", "2a", 0, 0, 0.25], ["P", "6h", 0.3505, 0.0415, 0.25], ["O", "6h", 0.0579, 0.1859, 0.25], ["O", "6h", 0.1265, 0.5115, 0.25], ["O", "12i", 0.1522, 0.7323, 0.5868]], "relaxed_in": "PBE", "starting_structure": "a measured one from the Crystallography Open Database", "before_relaxation": {"space_group": "P6_3/m", "cell": {"a": 8.17, "c": 7.737}, "sites": [["In", "4f", "1/3", "2/3", 0.0442], ["B", "2a", 0, 0, 0.25], ["P", "6h", 0.3506, 0.0417, 0.25], ["O", "6h", 0.0611, 0.188, 0.25], ["O", "6h", 0.1251, 0.5137, 0.25], ["O", "12i", 0.1539, 0.7338, 0.5866]]}}, "values": {"volume_Å3_per_atom": 13.14, "density_g_per_cm3": 3.69, "formation_energy_eV_per_atom": -2.092, "band_gap_eV": 3.87, "least_direct_gap_eV": 3.87, "magnetic_order": "none"}, "measured": ["Measured at an unlisted temperature: a = 8.170 Å and c = 7.737 Å (Zhang et al., Journal of Solid State Chemistry, 2010; COD 1563587). The relaxed volume is 5.8% larger. In the measured cell, the relaxed fractional coordinates put every atom within 0.03 Å of its measured place."], "notes_on_the_results": {"notes": ["Relaxed In₂BP₃O₁₂: space group P6_3/m, 36 atoms in the primitive cell, 13.14 Å³ per atom, 3.69 g/cm³", "Neighbours: In has 6 O (3 at 2.11 and 3 at 2.25 Å) [InO₆ octahedron, angles 73 to 98°]. B has 3 O at 1.37 Å. P has 4 O (2 at 1.52, 1 at 1.56 and 1 at 1.61 Å). O1 has 1 B at 1.37 Å and 1 P at 1.61 Å (B–O–P 136°). O2 has 1 P at 1.56 Å and 2 In at 2.25 Å. O3 has 1 P at 1.52 Å and 1 In at 2.11 Å (P–O–In 142°). The shortest In–In distance is 3.26 Å.", "Formation energy: −2.092 eV per atom, from tetragonal In (space group I4/mmm), α-rhombohedral B (space group R-3m), black P (space group Cmce; measured enthalpies usually start from red P or else from white P, which lies higher) and O₂ molecules.", "Magnetism: no moments survive from a start with parallel spins.", "Band gap (PBE): 3.87 eV, direct, at Γ."]}, "run_times": {"this_calculation": ["The learned potential PET-MAD, first guess at the structure, which DFT may not use (36 atoms): 11 s on 4 vCPUs (AMD EPYC).", "VASP, PBE single point, 2 runs (36 atoms): 3.1 min (3×3×3 k-mesh, spin-polarised, light settings) and 4.8 min (4×4×4 k-mesh) on 32 vCPUs (AMD EPYC).", "The learned potential PET-OMat, finite-difference Hessian to precondition DFT's relaxation (36 atoms): 14 s on 4 vCPUs (AMD EPYC).", "VASP, PBE relaxation (36 atoms, 3×3×3 k-mesh, 3 steps): 4.0 min on 32 vCPUs (AMD EPYC).", "VASP, PBE single point with band energies (36 atoms, 3×3×3 k-mesh, bands at 51 k-points): 13 min on 32 vCPUs (AMD EPYC).", "Together these used 13 vCPU-hours."]}}